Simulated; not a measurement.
{"formula": "ScPdAgGa", "space_group": "F-43m", "property": "plasma frequency and Fermi velocity", "method": {"name": "r²SCAN", "program": "The DFT code and BoltzTraP2 26.3.1", "known_error": "In our tests on 28 metals, its plasma frequencies missed the measured ones by 13% in the median and were mostly too high, most of all in the magnets Fe and FeSn, at 1.7 and 2.6 times the measured."}, "notes": ["BoltzTraP2 interpolated the bands from 120 irreducible k-points. The sums over the Fermi surface are at 300 K, without spin–orbit coupling. The plasma frequency is Drude's, unscreened. All electrons are taken to have one mean free path λ, which isn't calculated. Correlations that make electrons heavier are left out."], "structure": {"cell": {"a": 6.44}, "sites": [["Sc", "4a", 0, 0, 0], ["Pd", "4c", 0.25, 0.25, 0.25], ["Ag", "4d", 0.75, 0.75, 0.75], ["Ga", "4b", 0.5, 0.5, 0.5]], "relaxed_in": "r²SCAN", "starting_structure": "a calculated one from the Open Quantum Materials Database"}, "values": {"plasma_frequency_eV": 4.99, "rms_fermi_velocity_1e5_m_per_s": 5.73, "resistivity_times_mean_free_path_1e-16_ohm_m2": 11.9}, "ground_state": {"method": "r²SCAN", "program": "dft", "energy_above_hull_meV_per_atom": 100, "magnetic_order": "none"}, "notes_on_the_results": {"notes": ["On their own k-mesh, these sums have 0.48 states per eV and atom at the Fermi level."]}, "run_times": {"this_property": ["r²SCAN single point with band energies, 3 runs (4 atoms, 9×9×9 k-mesh): from 10 s (bands at 120 k-points) to 38 s (bands at 320 k-points) on 4 vCPUs (Intel Xeon), summing to 60 s.", "BoltzTraP2, band interpolation and Boltzmann transport, 2 runs (4 atoms, 4 bands): 10 s (47 irreducible k-points) and 10 s (120 irreducible k-points) on 4 vCPUs (AMD EPYC).", "Together these used 5.3 vCPU-minutes."]}}